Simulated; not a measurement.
{"formula": "Nb2RhAl3", "space_group": "P6_3/mmc", "property": "surface energy and work function", "of": {"face": "(1 0 -1 1)", "terminations": ["Rh, with 2 Al at 0.32 Å beneath it as cut", "2 Al, with Nb at 0.62 Å beneath it as cut"]}, "method": {"name": "r²SCAN on a slab", "program": "dft", "known_error": "In our r²SCAN tests, work functions were 0.2 eV too low on average and up to 0.7 (37 faces of 16 crystals), and five elements' mean surface energies within 21% of measurement; compounds' are untested."}, "notes": ["The surface stress is rough: in our test on one face of a metal, it went from 0.8 to 1.9 N/m with the mesh and the thickness.", "The slab's two sides differ, so its energy and stress are their means, and any pair of numbers is in the order of the terminations.", "The slab is bare and stoichiometric. A learned potential (PET-OMat) chose its cut and starting positions, from which r²SCAN relaxed it, with its middle held. A reconstruction may have been missed, and no other thickness was tried."], "structure": {"cell": {"a": 5.203, "c": 7.885}, "sites": [["Nb", "4f", "1/3", "2/3", 0.0724], ["Rh", "2a", 0, 0, 0], ["Al", "6h", 0.8307, 0.6614, 0.25]], "relaxed_in": "r²SCAN", "starting_structure": "a calculated one from the Open Quantum Materials Database", "slab": {"atoms": 36, "thickness_A": 11.7, "surface_cell": {"a": 5.2, "b": 9.45, "gamma": 74.0}}}, "values": {"mean_surface_energy_J_per_m2": 2.39, "work_function_eV": [4.32, 4.27], "mean_tensile_surface_stress_averaged_over_directions_N_per_m": 2.5, "outer_atoms_move_out_from_slab_middle_A": [{"Rh": -0.39}, {"Al": -0.04}]}, "ground_state": {"method": "r²SCAN", "program": "dft", "energy_above_hull_meV_per_atom": 0, "magnetic_order": "none"}, "notes_on_the_results": {"notes": ["The cut breaks 29.6 Nb–Al (2.94 to 2.95 Å), 10.6 Nb–Rh (3.06 Å), 8.5 Al–Al (2.56 Å), 6.3 Nb–Nb (3.21 Å) and 6.3 Rh–Al (2.49 Å) bonds per nm², for the two new faces together.", "Another cut of this face gives 2.38 J/m².", "Another cut of this face gives 2.39 J/m², as the mean of its two sides."]}, "run_times": {"this_property": ["The learned potential PET-OMat, first guess at the structure, which DFT may not use (12 atoms): 11 s on 4 vCPUs (AMD EPYC).", "The learned potential PET-OMat, screening and relaxations of candidate slabs, 3 runs (at most 112 atoms): from 61 s (1 face) to 4.2 min (12 faces) on 16 vCPUs (AMD EPYC), summing to 6.4 min.", "r²SCAN relaxation in a fixed cell, 6 runs (cell with vacuum): from 12 s (24 atoms, 49 k-points, 6 steps) to 1.9 min (36 atoms, 28 k-points, 7 steps) on 16 vCPUs, summing to 6.6 min.", "r²SCAN single point, 9 runs: from 12 s (24 atoms, 121 k-points, cell with vacuum) to 4.5 min (72 atoms, 36 k-points, cell with vacuum) on 16 vCPUs, summing to 11 min.", "r²SCAN single point, 2 runs (12 atoms): 28 s (1,089 k-points) and 2.7 min (1,122 k-points) on 4 vCPUs (Intel Xeon).", "Together these used 6.5 vCPU-hours.", "These runs were for 6 cuts of its faces together."]}}